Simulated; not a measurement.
{"formula": "C8H7CuIN3", "space_group": "P-1", "property": "band gap under pressure", "method": {"name": "r²SCAN+rVV10, from cells of slightly less and more volume with the shape and atoms relaxed, at 0 K", "program": "dft", "known_error": "In our tests of r²SCAN on nine mostly stiff crystals without moments, the gap's dE/d ln V was on average 1.0 eV from the measured one and its dE/dP 7 meV per GPa, though a soft crystal's error per GPa can be many times that."}, "notes": ["Its molecules, chains or layers are only weakly bound to one another, so the modulus, and any slope per GPa, is rough.", "The slopes leave out spin–orbit coupling, which can change them.", "The remaining notes are on the crystal's structure and ground state.", "r²SCAN binds monovalent Cu in halides too weakly against divalent Cu and the metal, by 0.3 to 0.5 eV for each Cu atom in our tests against measurement. So it makes the real CuCl, CuBr and CuI unstable, and halides with less Cu too stable.", "r²SCAN+rVV10 puts Cu's and Ag's filled d levels too high, so such a compound's gap is typically 0.6 to 1.1 eV too narrow, and can close."], "caution": "Some of these results are doubtful; see the notes after them.", "values": {"gap_slope_with_pressure_meV_per_GPa": -43.7, "gap_slope_with_log_volume_eV": 0.66, "least_direct_gap_slope_with_log_volume_eV": 0.31, "hydrostatic_bulk_modulus_GPa": 15.1}, "structure": {"cell": {"a": 8.007, "b": 8.105, "c": 8.572, "alpha": 113.85, "beta": 101.05, "gamma": 109.36}, "sites": [["Cu", "2i", 0.2248, 0.093, 0.4584], ["C", "2i", 0.1562, 0.8051, 0.0871], ["C", "2i", 0.1582, 0.6425, 0.9478], ["C", "2i", 0.2518, 0.5418, -0.0075], ["C", "2i", 0.3325, 0.7742, 0.3102], ["C", "2i", 0.3382, 0.5292, 0.6096], ["C", "2i", 0.3454, 0.6122, 0.1785], ["C", "2i", 0.4522, 0.5205, 0.2385], ["C", "2i", 0.4708, 0.715, 0.7557], ["N", "2i", 0.239, 0.8694, 0.267], ["N", "2i", 0.3861, 0.3829, 0.6142], ["N", "2i", 0.3987, 0.3189, 0.1504], ["H", "2i", 0.0841, 0.887, 0.0568], ["H", "2i", 0.0873, 0.5963, 0.8058], ["H", "2i", 0.2101, 0.4904, 0.505], ["H", "2i", 0.2537, 0.4129, 0.885], ["H", "2i", 0.2902, 0.2118, 0.0257], ["H", "2i", 0.3957, 0.8259, 0.4553], ["H", "2i", 0.4802, 0.8637, 0.8011], ["I", "2i", 0.1288, 0.9371, 0.683]], "relaxed_in": "r²SCAN+rVV10", "starting_structure": "a measured one from the Crystallography Open Database"}, "ground_state": {"method": "r²SCAN+rVV10", "program": "dft", "energy_above_hull_meV_per_atom": 193, "band_gap_eV": 1.54, "band_gap_with_spin_orbit_eV": 1.52, "magnetic_order": "none"}, "notes_on_the_results": {"notes": ["With 2% less and more volume (steps of 0.02 in ln V), and the shape and atoms relaxed, the pressure changes by +0.32 and −0.28 GPa, which is a bulk modulus of 15.1 GPa. Each 1% of volume changes a by 0.19%, b by 0.38% and c by 0.44%, and the angles too.", "The r²SCAN+rVV10 gap changes by −13 meV when squeezed and by +13 meV when stretched, so dE/d ln V is 0.66 eV and dE/dP is −43.7 meV per GPa.", "The least direct gap changes by −6 meV when squeezed and by +6 meV when stretched, so its dE/d ln V is 0.31 eV and its dE/dP is −20.4 meV per GPa.", "A slope of under 1 eV in the volume is within the method's error, so even its sign is unsure.", "The remaining notes are on the crystal's structure and ground state.", "Its volume ends 6% smaller than in the measured structure from which it began. The calculation leaves out thermal and zero-point expansion."]}, "run_times": {"this_property": ["r²SCAN+rVV10 relaxation in a fixed cell, 11 runs (40 atoms, 96 k-points): from 23 s (1 step) to 1.9 min (8 steps) on 16 vCPUs, summing to 11 min.", "r²SCAN+rVV10 single point with band energies, 3 runs (40 atoms, 3×3×3 k-mesh): from 13 s (bands at 38 k-points) to 15 s (bands at 54 k-points) on 16 vCPUs, summing to 43 s.", "Together these used 3.2 vCPU-hours."]}}